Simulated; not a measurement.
{"formula": "Ag2Te", "space_group": "P2_1/c", "property": "relaxed structure and ground state", "method": {"name": "r²SCAN+D4", "program": "dft", "in_general": "The crystal is relaxed with density functional theory in a plane-wave PAW code, using r²SCAN+D4, with spin. That is r²SCAN, a meta-GGA functional, with the D4 correction for dispersion forces. DFT starts from a learned potential's guess (PET-MAD or PET-OMat) where that lies near the starting structure, and from the starting structure too where the guess goes far. A few collinear magnetic orders are tried wherever a moment survives, and the relaxation keeps the starting symmetry unless such an order lowers it. All this is at 0 K, for perfectly ordered crystals, without zero-point energy, spin–orbit coupling or a Hubbard U. D4 adds an attraction between pairs of atoms, whose strength goes by their elements, their numbers of neighbours and their estimated charges, and a term for triples. For many elements the pairs' strength can change abruptly with the number of neighbours, which put steps of up to 40 meV per atom in the energies of their measured crystals as we scaled the cells. Such steps turned up with Be, Na, Mg, K, Ca, Cr, Mn, Fe, Co, Ni, Rb, Sr, Tc, Ru, Pd, In, Sn, Cs, Ba, Eu, Re, Os, Tl and Pb, though seldom with some of them. Smaller ones, of up to about 7 meV per atom, also turned up with some of the other elements, most often Mo and W."}, "values": {"volume_Å3_per_atom": 22.62, "density_g_per_cm3": 8.4, "formation_energy_eV_per_atom": -0.091, "band_gap_eV": 0.0, "magnetic_order": "none"}, "structure": {"cell": {"a": 7.967, "b": 4.458, "c": 9.039, "beta": 122.27}, "sites": [["Ag", "4e", 0.0318, 0.1221, 0.1578], ["Ag", "4e", 0.3333, 0.6446, 0.3454], ["Te", "4e", 0.2737, 0.1459, 0.5325]], "relaxed_in": "r²SCAN+D4", "starting_structure": "a measured one from the Crystallography Open Database", "before_relaxation": {"space_group": "P2_1/c", "cell": {"a": 8.058, "b": 4.468, "c": 8.977, "beta": 123.03}, "sites": [["Ag", "4e", 0.0188, 0.1507, 0.1478], ["Ag", "4e", 0.3327, 0.6617, 0.337], ["Te", "4e", 0.2718, 0.1584, 0.5293]]}}, "measured": ["Measured at 295 K: a = 8.058 Å, b = 4.468 Å, c = 8.977 Å and β = 123.03° (Acta Crystallographica C, 1993; COD 2001429). The relaxed volume is 0.2% larger. In the measured cell, the relaxed fractional coordinates put every atom within 0.16 Å of its measured place."], "notes_on_the_results": {"notes": ["Relaxed Ag₂Te: space group P2_1/c, 12 atoms in the primitive cell, 22.62 Å³ per atom, 8.40 g/cm³", "Neighbours: Ag1 has 6 Ag at 2.83 to 3.12 Å and 4 Te at 2.87 to 3.14 Å. Ag2 has 4 Te at 2.86 to 2.99 Å and 4 Ag at 2.90 to 3.12 Å. Te has 8 Ag at 2.86 to 3.14 Å.", "Formation energy: −0.091 eV per atom, from fcc Ag (space group Fm-3m) and trigonal Te (space group P3_121).", "Magnetism: no moments. No lower state came from starting with parallel spins.", "Band gap (r²SCAN+D4): none, as the valence and conduction bands overlap, by at least 0.08 eV. The density of states at the Fermi level, averaged over about 0.1 eV, is under 0.02 per eV per atom."]}, "run_times": {"this_calculation": ["r²SCAN+D4 single point, 2 runs (12 atoms): 11 s (120 k-points, light settings) and 70 s (32 k-points, spin-polarised) on 4 vCPUs.", "r²SCAN+D4 single point, 3 runs (12 atoms): from 10 s (336 k-points) to 23 s (120 k-points, spin-polarised, light settings) on 16 vCPUs (AMD EPYC), summing to 43 s.", "r²SCAN+D4 relaxation (12 atoms, 140 k-points, 6 steps): 37 s on 16 vCPUs (AMD EPYC).", "r²SCAN+D4 single point with band energies, 3 runs (12 atoms, 168 k-points): from 8 s (bands at 26 k-points) to 22 s (bands at 226 k-points) on 16 vCPUs (AMD EPYC), summing to 45 s.", "Together these used 39 vCPU-minutes."]}}